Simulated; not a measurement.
{"formula": "WTe2", "space_group": "Pmn2_1", "property": "the optical frequencies, with the atoms that move in each", "method": {"name": "lattice dynamics at Γ, starting from the crystal as relaxed in rev-vdW-DF2", "program": "VASP 6.6.1", "run_in": "rev-vdW-DF2", "as_run": ["VASP calculated the vibrations at Γ from displacements in rev-vdW-DF2, for the relaxed crystal."], "in_general": "The harmonic frequencies at the zone centre of the primitive cell are calculated in the ground state's own method and magnetic order, for a metal or an insulator. They leave out the longitudinal shift, anharmonicity and the rest of the zone, so they can't show that a crystal is stable. Against 15 or more crystals' measurements, r²SCAN's and HSE06's highest frequency was typically 2 or 3% off, more if soft. Our DFT code gives the force constants, or VASP the forces on displaced atoms, from which our own scripts take them. The scripts impose the crystal's symmetry and the acoustic sum rule, and find the modes."}, "notes": ["VASP calculated the vibrations at Γ from displacements in rev-vdW-DF2, for the relaxed crystal."], "caution": "Some of these results are doubtful; see the notes after them.", "values": {"lowest_optical_vibration_at_Γ_in_cm⁻¹": 8, "highest_vibration_at_Γ_without_the_longitudinal_shift_in_cm⁻¹": 231}, "structure": {"cell": {"a": 3.501, "b": 6.287, "c": 14.206}, "sites": [["W", "2a", 0, 0.0484, 0], ["W", "2a", 0, 0.5974, 0.4845], ["Te", "2a", 0, 0.201, 0.3893], ["Te", "2a", 0, 0.3051, 0.8443], ["Te", "2a", 0, 0.6519, 0.0951], ["Te", "2a", 0, 0.8526, 0.6403]], "relaxed_in": "rev-vdW-DF2", "starting_structure": "a calculated one from the Materials Project"}, "notes_on_the_results": {"notes": ["Optical vibrations at Γ in cm⁻¹, each with the element that has the largest share of its kinetic energy: 8 (57% Te), 24 (57% Te), 27 (55% Te), 76 (83% Te), 86 (64% Te), 86 (84% Te), 87 (64% Te), 109 (99% Te), 109 (100% Te), 112 (94% Te), 113 (83% Te), 114 (92% Te), 117 (81% Te), 123 (94% Te), 127 (82% Te), 128 (91% Te), 130 (92% Te), 131 (88% Te), 132 (81% Te), 150 (51% W), 150 (50% W), 154 (88% Te), 158 (86% Te), 159 (63% W), 159 (64% W), 169 (61% Te), 171 (63% Te), 204 (80% W), 205 (82% W), 208 (62% W), 210 (61% W), 230 (51% W), 231 (51% Te).", "The lowest frequency is too near zero to tell whether the crystal would distort, since for such a vibration a real one under 20 cm⁻¹ can't be told from an imaginary one.", "Each element's frequency in cm⁻¹, if one of its atoms moved in every primitive cell, all in step, with the other atoms held, as a root mean square over sites and directions: W 154 and Te 129. That leaves out the forces between an atom and its own copies, the nearest 3.5 Å away, so an atom that moved alone could be far faster. The root mean square of all the frequencies at Γ, with the three acoustic ones as zero, is 138 cm⁻¹."], "on_the_method": {"caveats": ["The lowest frequency is too near zero to tell whether the crystal would distort, since for such a vibration a real one under 20 cm⁻¹ can't be told from an imaginary one."]}}, "run_times": {"this_calculation": ["VASP, rev-vdW-DF2 forces in one displaced cell for Γ phonons, 24 runs (12 atoms, 294 k-points): 4.0 to 12 min each on 16 vCPUs, summing to 3.2 h."]}}